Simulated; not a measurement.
{"property": "capture of carriers at a defect's level", "host": "monoclinic HfO₂", "formula": "HfO2", "space_group": "P2_1/c", "defect": "Lu on a site of Hf next to Sr on a site of Hf", "symbol": "Lu_Hf–Sr_Hf", "level": "(-1/-2)", "method": "Every value is calculated by DFT, and not measured, in our plane-wave PAW DFT code. Each is under its method's name: the screened hybrid HSE06; DD-r²SCAN, which is r²SCAN with a share of 1/ε∞ = 0.22 of unscreened exact exchange; the middle-range hybrid HISS; or plain r²SCAN, whose gap is too narrow. The cell has 144 sites, on r²SCAN's lattice, with one mean-value k-point and smooth cutoffs centred on 510 eV (HSE06 and HISS) and 540 eV (DD-r²SCAN and r²SCAN). Each charge's start came from a search of many sites, shapes and spins in r²SCAN and HSE06, on an earlier build. HSE06 relaxed those starts. To find two states that a downhill path joins, one charge's structure is then given the other charge and relaxed. Each method relaxed both states at those spins, and followed each along the line through the minima, with closed shells kept unpolarised. Lower electronic states were searched for at both minima's structures, and not at the other points. The points take a looser SCF tolerance than the default, which moved a test's energy by under 0.2 meV. Where the carrier leaves its orbital on the defect, the difference of the two curves is extended as a straight line. Levels have Kumagai and Oba's correction (Phys. Rev. B 89, 195205), and count from that method's own band edges. The ions beyond the cell are added, as a second vibration that a point charge displaces, to the relaxation energies, Huang–Rhys factors, light, barriers and cross-sections. Cross-sections follow Alkauskas, Yan and Van de Walle (Phys. Rev. B 90, 075202), on each method's anharmonic curves. All take HSE06's electron–phonon coupling with the bands within 26 meV of the edge, uncorrected for the cell's charge, and a point charge's Sommerfeld factor at HSE06's harmonic mean mass. That analysis is by our own code. There is no spin–orbit coupling, dispersion term, vibrational entropy or narrowing of the gap by vibrations.", "lab_check": {"result": "This kind missed most of the marks that were set before it was compared with measurements. Only its levels passed. The figures are HSE06's, mostly for Si, Ge and GaN, and no gate oxide or silicon nitride was checked.", "levels": "Passed in HSE06 and DD-r²SCAN, and missed in the other two. 55 of 57 were found, and missed by 0.13 eV on average (10% of the gap), and by up to 0.67. DD-r²SCAN's missed by 0.13, HISS's by 0.18 and r²SCAN's by 0.28. Differences within a host missed by 0.14 eV, which is 90% of their mean size, though those over 0.2 eV had the right sign in 93% of pairs. The only three in oxides (Ga₂O₃ and ZnO) were all about 0.4 eV too shallow (34 to 71% of their depth). HSE06's gaps of GaN and AlN are 8% too narrow, and the other hybrids' 5 to 16% too wide. Oxides' gaps may be further off.", "relaxation_energies": "Missed. 20 were too large by 0.17 eV on average (53% of the measured mean), as an offset and not a factor, and the other hybrids' were larger still. In GaN about 0.07 eV of that comes from how the measured ones are defined. Changes within a host were good to 28%, and those over 0.1 eV had the right sign in 96% of pairs. Ten phonon energies were 37% too low, largely as they leave out the ions beyond the cell.", "light": "Missed. All 16 energies were too low, by 0.45 eV on average (17%; DD-r²SCAN's missed by 12% and HISS's by 11%) and by up to 1.3 in ZnO, though changes over 0.2 eV within a host all had the right sign. Ten widths in GaN were within 11% on average, but their order was unreliable.", "cross_sections": "Missed badly. 30 of 44 got a value. The 16 that release under three times their relaxation energy were off by a median factor of 10, and by up to 10⁵. The other 14 were off by a median factor of about 6,000, and by up to 10¹⁰ or more, nearly all too low, as were all 7 at attractive centres.", "barriers": "Missed. The cross-sections' own had a value for only 11, which missed by 0.02 eV on average, or as much as their size. Of the 16 classical barriers on the curves, 8 were under 0.1 eV, and the rest were 0.12 to 2.3 eV. So a high barrier or a small cross-section here doesn't show that the real capture is slow."}, "known_error": "A random sample, of 69 levels of 25 defects, was repeated in HSE06 in a cell about twice as large, at one k-point. In gaps over 2 eV the levels moved by 0.3% of the gap on average, the relaxation energies by 1.5% of their mean and the barriers by 5% of theirs. In narrower gaps those were 1.3%, 7% and 27%, the last mostly in a few cases. Cross-sections typically moved under twofold, but at worst by over 10⁵ (in Ge). By the later, fuller set of those repeats, about one in nine distances between the minima, and one in seven Huang–Rhys factors, moved by 10% or more. Searching 26 crossings in all coordinates changed their barriers by about 20% of their mean, and lowered 5 by over 0.1 eV. In a small cell, VASP's HSE06 repeated 172 sums of the two relaxation energies to 0.3% of their mean in the wider gaps, and to 0.5% in the narrower. In one more it ended in another electronic state, and was 55% higher. A barrier that rests on an extended curve is rough. Searching 61 defects again, with three times the random moves, found a lower state at 7 of their 183 stable charges (4%).", "definitions": "Q is the mass-weighted distance along the straight line from the higher charge's minimum (x = 0) to the lower's (x = 1). A charge's relaxation energy is its energy at the other's structure above its own minimum. Its phonon energy is from the cell's curvature along Q about that minimum, and its Huang–Rhys factor counts the phonons in its relaxation. A barrier on the curves is the least classical energy at which the two states meet, with the carrier at its band's edge. Tunnelling or a crossing off the line can make a real activation energy far lower, and a repulsive centre's field adds to it. Marcus's is (released − λ)²/4λ, for the mean relaxation energy λ, where the two are within twofold. A capture is inverted if it releases more than the final charge's relaxation energy. Light's energies are vertical ones, between the level and that band's edge. They're given where they lie in the gap and both charges keep the carrier on the defect, and don't show that it glows. A width is at half height, for a Gaussian. It takes one vibration along the line for all those in the cell, and so is narrower than they would give wherever soft and stiff ones both take part. A cross-section is for direct capture by many phonons alone, into one final structure, and is the coefficient over √(3kT/m), with the density-of-states mass. It leaves out capture through excited or hydrogen-like states, other vibrations, Auger capture and light, so a real one can be far larger. The carrier is taken to be in its band, though many oxides trap holes by themselves. A host's atom between the sites, with an empty site beside it, has sometimes just swung aside by about 1 Å, with its bonds whole. A small v is a vacancy.", "notes_with_values_in_HSE06_unless_they_name_another_method": ["In this host HSE06 traps a hole with no defect, about 0.11 eV from its band's edge. So a defect binds one only by as much as its level is deeper than that.", "Some of these results are doubtful; see the notes after them."], "band_gap_eV": {"HSE06": 5.72, "DD-r²SCAN": 6.58, "HISS": 6.58, "r²SCAN": 4.59}, "level_above_valence_band_eV": {"HSE06": 2.57, "DD-r²SCAN": 2.84, "HISS": 3.16, "r²SCAN": 1.55}, "distance_between_the_minima_u½Å": {"HSE06": 4.11, "DD-r²SCAN": 4.23, "HISS": 4.32, "r²SCAN": 4.16}, "longest_move_of_an_atom_Å": {"HSE06": 0.48, "DD-r²SCAN": 0.53, "HISS": 0.55, "r²SCAN": 0.49}, "part_of_each_relaxation_energy_from_ions_beyond_the_cell_eV": 0.28, "states": [{"charge": -1, "net_spin_μB": 0, "structure_in_HSE06": "One O lies between the sites, with 1 O at 1.45 Å, 1 Hf at 2.22 Å, 1 Lu at 2.24 Å and 1 Sr at 2.48 Å. One Lu lies on a 7-fold site of Hf, with 7 O at 2.15 to 2.30 Å. One Sr lies on a 7-fold site of Hf, with 7 O at 2.28 to 2.48 Å. A 3-fold site of O is empty, 1.67 Å from the O, 2.23 Å from the Lu and 1.89 Å from the Sr.", "relaxation_is_a_rough_one_from_an_extended_curve_in": "r²SCAN", "relaxation_energy_eV": {"HSE06": 2.84, "DD-r²SCAN": 3.01, "HISS": 3.56, "r²SCAN": 2.05}, "phonon_energy_meV": {"HSE06": 62, "DD-r²SCAN": 62, "HISS": 67, "r²SCAN": 56}, "Huang_Rhys_factor": {"HSE06": 45.0, "DD-r²SCAN": 47.0, "HISS": 52.0, "r²SCAN": 35.0}}, {"charge": -2, "net_spin_μB": 1, "structure_in_HSE06": "One O lies between the sites, with 5 O at 2.15 to 2.77 Å, 1 Lu at 2.18 Å, 1 Hf at 2.22 Å and 1 Sr at 2.40 Å. One Lu lies on a 7-fold site of Hf, with 7 O at 2.14 to 2.30 Å. One Sr lies on a 7-fold site of Hf, with 7 O at 2.29 to 2.49 Å. A 3-fold site of O is empty, 1.42 Å from the O, 2.20 Å from the Lu and 1.90 Å from the Sr.", "relaxation_is_a_rough_one_from_an_extended_curve_in": "r²SCAN", "relaxation_energy_eV": {"HSE06": 3.48, "DD-r²SCAN": 3.7, "HISS": 3.72, "r²SCAN": 3.68}, "phonon_energy_meV": {"HSE06": 32, "DD-r²SCAN": 31, "HISS": 30, "r²SCAN": 31}, "Huang_Rhys_factor": {"HSE06": 100.0, "DD-r²SCAN": 110.0, "HISS": 120.0, "r²SCAN": 110.0}}], "electron_capture": {"reaction": "Lu_Hf–Sr_Hf(-1) + e⁻ → Lu_Hf–Sr_Hf(-2)", "centre": "repulsive", "energy_released_eV": {"HSE06": 3.15, "DD-r²SCAN": 3.74, "HISS": 3.42, "r²SCAN": 3.03}, "barrier_rests_on_an_extended_curve_in": "HSE06, DD-r²SCAN, HISS and r²SCAN", "barrier_on_the_curves_eV": {"HSE06": 0.06, "DD-r²SCAN": 0.02, "HISS": 0.09, "r²SCAN": 0.04}, "Marcus's_barrier_eV": {"HSE06": 0.0, "DD-r²SCAN": 0.01, "HISS": 0.0, "r²SCAN": 0.0}, "no_cross_section": "No usable electron–phonon coupling was obtained."}, "hole_capture": {"reaction": "Lu_Hf–Sr_Hf(-2) + h⁺ → Lu_Hf–Sr_Hf(-1)", "centre": "attractive", "energy_released_eV": {"HSE06": 2.57, "DD-r²SCAN": 2.84, "HISS": 3.16, "r²SCAN": 1.55}, "barrier_rests_on_an_extended_curve_in": "r²SCAN", "barrier_on_the_curves_eV": {"HSE06": 0.02, "DD-r²SCAN": 0.01, "HISS": 0.02, "r²SCAN": 0.07}, "Marcus's_barrier_eV": {"HSE06": 0.03, "DD-r²SCAN": 0.02, "HISS": 0.02, "r²SCAN": 0.15}, "absorbed_light_that_frees_the_carrier_eV": {"DD-r²SCAN": 6.55}, "no_cross_section": "No usable electron–phonon coupling was obtained."}, "agreement_between_methods": {"the_level_lies": {"in the gap's lower half": "HSE06, DD-r²SCAN, HISS and r²SCAN"}, "the_lower_barrier_on_the_curves_is": {"neither, within 0.05 eV or both too high": "HSE06, DD-r²SCAN and r²SCAN", "the hole's": "HISS"}, "the_electron's_capture_is": {"not inverted": "HSE06, HISS and r²SCAN", "inverted": "DD-r²SCAN"}, "the_hole's_capture_is": {"not inverted": "HSE06, DD-r²SCAN, HISS and r²SCAN"}, "range_of_λ_among_the_hybrids_as_percent_of_its_mean": 14}, "atoms_in_HSE06": {"orbital_that_takes_the_carrier": "By Löwdin's projections at x = 0.4 and one k-point, which can make like atoms differ, it has 48% on O1 (mostly p) and 39% on O2 (mostly p), and 1% on the half of the atoms that is furthest from the defect.", "bonds_and_near_distances_that_change_most_Å_from_-1_to_-2": ["O2–O1 1.451 → 2.147", "Hf1–O11 2.169 → 2.322", "Hf3–O2 2.175 → 2.050", "Hf3–O12 2.105 → 2.199", "Hf1–O2 2.137 → 2.051", "O1–Sr1 2.475 → 2.401"], "columns": "atom | place at x = 0, in Å from the defect's middle | move to x = 1, in Å | moments at x = 0 and 1, in μB | Bader charges likewise", "nearest_atoms": ["O1 | 0.32 0.28 -0.97 | 0.20 0.24 0.37 | 0.00 0.64 | -0.72 -0.97", "Lu1 | 1.27 -1.53 -0.06 | -0.01 0.06 -0.05 | 0.00 0.01 | 2.21 2.21", "Sr1 | -1.61 1.08 0.36 | 0.00 0.02 -0.02 | 0.00 0.01 | 1.59 1.59", "O2 | 0.39 -0.72 -2.01 | 0.12 -0.20 -0.17 | 0.00 0.29 | -0.77 -1.20", "O3 | -0.70 -2.35 -0.29 | 0.00 0.02 0.02 | 0.00 0.00 | -1.39 -1.39", "O4 | 1.92 -2.92 1.45 | -0.01 0.01 -0.01 | 0.00 0.00 | -1.41 -1.42", "O5 | 2.33 -2.97 -1.26 | 0.02 -0.01 0.00 | 0.00 0.00 | -1.41 -1.41", "Hf1 | 1.66 0.88 -2.64 | -0.09 -0.08 0.10 | 0.00 0.00 | 2.76 2.77", "O6 | 2.14 -0.26 1.59 | 0.05 -0.01 0.03 | 0.00 0.01 | -1.44 -1.43", "O7 | -0.50 2.94 -0.35 | -0.07 0.10 0.04 | 0.00 0.01 | -1.34 -1.33", "O8 | 2.86 -0.22 -1.09 | 0.08 -0.02 0.01 | 0.00 0.00 | -1.41 -1.41", "O9 | -2.52 -0.40 -1.17 | 0.02 0.01 -0.02 | 0.00 0.00 | -1.39 -1.40", "Hf2 | 0.83 0.91 2.76 | 0.00 -0.01 -0.02 | 0.00 0.00 | 2.70 2.71", "O10 | -0.87 1.88 2.47 | 0.00 0.00 0.00 | 0.00 0.00 | -1.36 -1.36", "Hf3 | -1.45 -1.85 -2.23 | 0.11 0.04 -0.01 | 0.00 0.01 | 2.75 2.76", "O11 | 2.71 2.35 -3.84 | -0.01 0.01 0.01 | 0.00 0.00 | -1.41 -1.41", "O12 | -2.93 -2.98 -1.25 | 0.02 0.01 0.01 | 0.00 0.00 | -1.40 -1.41"]}, "curves_in_HSE06": {"columns": "x | Q in u½Å | the cell's energy in eV above its own minimum, of Lu_Hf–Sr_Hf(-1) | of Lu_Hf–Sr_Hf(-2). Brackets mark a point that the curve leaves out, as one charge's electrons are changing their state there or before it, and a dash one that wasn't obtained.", "points": ["-0.45 | -1.86 | 2.660 | (6.071)", "-0.36 | -1.47 | 1.449 | (4.841)", "-0.25 | -1.04 | 0.635 | (4.003)", "-0.16 | -0.67 | 0.234 | (3.573)", "0.00 | 0.00 | 0.000 | (3.200)", "0.20 | 0.82 | 0.236 | 2.246", "0.40 | 1.65 | 0.768 | 1.110", "0.60 | 2.47 | 1.407 | 0.427", "0.80 | 3.29 | 2.025 | 0.093", "1.00 | 4.11 | 2.551 | 0.000", "1.24 | 5.09 | (3.038) | 0.101", "1.59 | 6.56 | (3.610) | 0.540", "2.00 | 8.24 | – | 1.408", "2.38 | 9.79 | – | 2.613"]}, "host_crystal": {"primitive_cell_Å": ["5.1136 0.0000 -0.0068", "0.0000 5.1816 0.0000", "-0.8647 0.0000 5.2237"], "supercell_matrix": [[-1, 2, -1], [1, 2, 1], [2, -1, -1]], "nearest_image_Å": 12.4, "means_over_directions_in_r²SCAN": {"optical_permittivity": 4.55, "static_permittivity": 17.6, "mean_longitudinal_optical_phonon_meV": 83}, "masses_of_one_band_and_valley_in_HSE06": {"electron": {"density_of_states": 1.6, "harmonic_mean": 1.3}, "hole": {"density_of_states": 3.1, "harmonic_mean": 2.7}}}, "notes_on_the_results": {"notes_with_values_in_HSE06_unless_they_name_another_method": ["At the other charge's structure Lu_Hf–Sr_Hf(-1) has a lower electronic state than the one whose values are given: by 0.31 eV in HSE06 (net spin 0 μB), 0.53 eV in DD-r²SCAN (net spin 0 μB) and 0.71 eV in HISS (net spin 0 μB).", "This Lu_Hf–Sr_Hf(-2) lies 0.66 eV above the lowest that was found at that charge, and so is metastable. The level between the two charges' lowest states is at 1.92 eV from the valence band's edge.", "Lu_Hf–Sr_Hf(-2) is never the lowest charge (a negative U), by at least 0.22 eV: -1 and -3 are equal at 1.70 eV from the valence band's edge.", "In HSE06, DD-r²SCAN and HISS the carrier changes its orbital on the defect between the minima. The curves keep to one orbital, so barriers beyond that change are less sure."]}, "run_times": ["HSE06 relaxation and search for lower electronic states in our DFT code, 4 runs (144 atoms): 32 to 41 s each on one H100.", "HSE06 in our DFT code: both charges' relaxations, the points of both curves, and the searches for lower electronic states (144 atoms): 302 s on one H100.", "HSE06 relaxation of the perfect supercell, and band edges in the primitive cell, in our DFT code (144 atoms): 19 s on one H200.", "HSE06 electron–phonon couplings with the band edges in our DFT code (144 atoms): 79 s on one H100.", "DD-r²SCAN in our DFT code: both charges' relaxations, the points of both curves, and the searches for lower electronic states (144 atoms): 421 s on one H100.", "DD-r²SCAN relaxation of the perfect supercell, and band edges in the primitive cell, in our DFT code (144 atoms): 17 s on one H200.", "HISS in our DFT code: both charges' relaxations, the points of both curves, and the searches for lower electronic states (144 atoms): 449 s on one H100.", "HISS relaxation of the perfect supercell, and band edges in the primitive cell, in our DFT code (144 atoms): 49 s on one H200.", "r²SCAN in our DFT code: both charges' relaxations, the points of both curves, and the searches for lower electronic states (144 atoms): 1,659 s on 32 vCPUs (AMD EPYC 9755).", "r²SCAN relaxation of the perfect supercell, and band edges in the primitive cell, in our DFT code (144 atoms): 20 s on 32 vCPUs (AMD EPYC)."]}